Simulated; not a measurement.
{"formula": "InP", "space_group": "F-43m", "property": "relaxed structure and ground state", "method": {"name": "r²SCAN+rVV10", "program": "dft", "in_general": "The crystal is relaxed with density functional theory in a plane-wave PAW code, using r²SCAN+rVV10, with spin. That is r²SCAN, a meta-GGA functional, with the nonlocal rVV10 term for dispersion forces. DFT starts from a learned potential's guess (PET-MAD or PET-OMat) where that lies near the starting structure, and from the starting structure too where the guess goes far. A few collinear magnetic orders are tried wherever a moment survives, and the relaxation keeps the starting symmetry unless such an order lowers it. All this is at 0 K, for perfectly ordered crystals, without zero-point energy, spin–orbit coupling or a Hubbard U."}, "structure": {"cell": {"a": 5.886}, "sites": [["In", "4a", 0, 0, 0], ["P", "4c", 0.25, 0.25, 0.25]], "relaxed_in": "r²SCAN+rVV10", "starting_structure": "a measured one from the Crystallography Open Database", "before_relaxation": {"space_group": "F-43m", "cell": {"a": 5.869}, "sites": [["In", "4a", 0, 0, 0], ["P", "4c", 0.25, 0.25, 0.25]]}}, "values": {"volume_Å3_per_atom": 25.49, "density_g_per_cm3": 4.75, "formation_energy_eV_per_atom": -0.353, "cohesive_energy_eV_per_atom": 3.45, "band_gap_eV": 1.06, "least_direct_gap_eV": 1.06, "magnetic_order": "none"}, "measured": ["Measured at an unlisted temperature: a = 5.869 Å (Wyckoff, Crystal Structures, volume 1, 1963; COD 9008852). The relaxed volume is 0.9% larger."], "notes_on_the_results": {"notes": ["Relaxed InP: space group F-43m, 2 atoms in the primitive cell, 25.49 Å³ per atom, 4.75 g/cm³", "Neighbours: In has 4 P at 2.55 Å [InP₄ tetrahedron]. P has 4 In at 2.55 Å.", "Formation energy: −0.353 eV per atom, from fcc In (space group Fm-3m) and black P (space group Cmce; measured enthalpies usually start from red P or else from white P, which lies higher).", "Magnetism: no moments survive from a start with parallel spins.", "Band gap (r²SCAN+rVV10): 1.06 eV, direct, at Γ."]}, "run_times": {"this_calculation": ["r²SCAN+rVV10 single point, 2 runs (2 atoms): 2 s (9×9×9 k-mesh) and 4 s (6×6×6 k-mesh, spin-polarised) on 4 vCPUs (Intel Xeon).", "r²SCAN+rVV10 relaxation (2 atoms, 6×6×6 k-mesh, 4 steps): 5 s on 4 vCPUs (Intel Xeon).", "r²SCAN+rVV10 single point with band energies, 2 runs (2 atoms, 6×6×6 k-mesh): 2 s (bands at 45 k-points) and 2 s (bands at 8 k-points) on 4 vCPUs (Intel Xeon).", "Together these used 60 vCPU-seconds."]}}